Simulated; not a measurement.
{"formula": "Ba2MgCl6", "space_group": "P2_1/c", "property": "effective masses", "method": {"name": "r²SCAN+rVV10 without spin–orbit coupling or phonons, as the bare bands' conductivity masses, averaged over each edge's carriers at 300 K", "program": "The DFT code and BoltzTraP2 26.3.1", "known_error": "We have no test on bands as narrow as its holes', whose masses depend strongly on the functional, and whose real carriers often hop as small polarons, while in our tests the electrons' masses of 12 semiconductors were 8% off HSE06's."}, "notes": ["A carrier's mass is the harmonic mean over directions.", "The distance to the next band is the least at one k-point, among the states within 0.1 eV of the edge.", "Coordinates of k are in the reciprocal axes of the conventional cell.", "The remaining notes are on the crystal's structure and ground state.", "The gap of a halide in r²SCAN+rVV10 is typically 25 to 35% too narrow, by our tests."], "caution": "Some of these results are doubtful; see the notes after them.", "structure": {"cell": {"a": 6.56, "b": 7.861, "c": 11.411, "beta": 123}, "sites": [["Ba", "4e", 0.2841, 0.1001, 0.7411], ["Mg", "2a", 0, 0, 0], ["Cl", "4e", 0.1645, 0.0207, 0.2515], ["Cl", "4e", 0.209, 0.7125, 0.0471], ["Cl", "4e", 0.3605, 0.1631, 0.0426]], "relaxed_in": "r²SCAN+rVV10", "starting_structure": "a calculated one from the Alexandria database"}, "values": {"electron_mass_mₑ": 1.9, "electron_masses_by_direction_mₑ": {"at 7° from the normal to the bc plane": 1.6, "along b": 1.8, "at 7° from c": 2.3}, "electron_density_of_states_mass_mₑ": 2.3, "effective_density_of_conduction_states_at_300_K_per_cm3": 8.6e+19, "conduction_bottom_at": "zone-boundary point k = (0.5, 0, 0)", "distance_to_the_next_conduction_band_eV": 0.0, "hole_mass_mₑ": 3.0, "hole_masses_by_direction_mₑ": {"at 15° from a": 1.4, "along b": 6.4, "at 15° from the normal to the ab plane": 9.2}, "hole_density_of_states_mass_mₑ": 3.5, "effective_density_of_valence_states_at_300_K_per_cm3": 1.6e+20, "valence_top_at": "Γ", "distance_to_the_next_valence_band_eV": 0.0}, "ground_state": {"method": "r²SCAN+rVV10", "program": "dft", "energy_above_hull_meV_per_atom": 6, "magnetic_order": "none"}, "notes_on_the_results": {"notes": ["HSE06 puts the conduction bottom at Γ, so the electrons' masses may differ from these."]}, "run_times": {"this_property": ["r²SCAN+rVV10 single point with band energies, 6 runs (18 atoms, 24 k-points): from 16 s (bands at 40 k-points) to 52 s (bands at 320 k-points) on 16 vCPUs (Intel Xeon), summing to 3.7 min.", "r²SCAN+rVV10 single point with band energies (18 atoms, 24 k-points, bands at 1 k-point): 16 s on 4 vCPUs (Intel Xeon).", "BoltzTraP2, band interpolation and Boltzmann transport (18 atoms, 13 bands, 606 irreducible k-points): 25 s on 4 vCPUs (AMD EPYC).", "Together these used 62 vCPU-minutes."]}}